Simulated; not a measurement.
{"formula": "Sr6MnIn(BO3)6", "space_group": "P-1", "property": "surface energy and band edges", "of": {"face": "(3 -1 0)", "termination": "2 O, with Sr3B3O5 at 0.34 Å, 2 O at 0.65 Å and MnIn at 0.81 Å beneath it as cut"}, "method": {"name": "r²SCAN+U (U = 1.7 eV on Mn) on a slab", "program": "dft"}, "notes": ["The cut breaks 17.6 Sr–O (2.55 to 2.82 Å), 2.5 B–O (1.36 to 1.40 Å), 1.3 In–O (2.18 Å) and 1.3 Mn–O (1.95 Å) bonds per nm², for the two new faces together.", "In the slab, the orbitals that have a U started from the crystal's own filling. The free atoms were slightly shaken. The outer ions' other fillings weren't searched, and one may lie lower.", "The slab is bare and stoichiometric. A learned potential (PET-OMat) chose its cut and starting positions, from which r²SCAN+U relaxed it.", "The remaining notes are on the crystal's structure and ground state.", "In our tests on oxides, the gap in r²SCAN with a U missed measured ones by 0.5 eV on average, and was about as often too wide as too narrow.", "r²SCAN+U can choose the wrong magnetic order, or give one to a crystal that really has none.", "With a U, an order of the d orbitals can distort a crystal far more than it really does."], "caution": "Some of these results are doubtful; see the notes after them.", "values": {"surface_energy_J_per_m2": null, "ionisation_energy_eV": null, "electron_affinity_eV": null}, "structure": {"cell": {"a": 7.573, "b": 7.585, "c": 7.714, "alpha": 104.63, "beta": 105.54, "gamma": 105.32}, "sites": [["Sr", "2i", 0.153, 0.6695, 0.7624], ["Sr", "2i", 0.2328, 0.8482, 0.337], ["Sr", "2i", 0.3344, 0.2384, 0.8448], ["Mn", "1a", 0, 0, 0], ["In", "1h", 0.5, 0.5, 0.5], ["B", "2i", 0.1266, 0.2057, 0.4603], ["B", "2i", 0.2075, 0.4508, 0.1286], ["B", "2i", 0.449, 0.1309, 0.2064], ["O", "2i", 0.0034, 0.9372, 0.7089], ["O", "2i", 0.0625, 0.3142, 0.5825], ["O", "2i", 0.0713, 0.2679, 0.0044], ["O", "2i", 0.2275, 0.5081, 0.3205], ["O", "2i", 0.268, 0.0029, 0.0684], ["O", "2i", 0.2998, 0.5743, 0.0537], ["O", "2i", 0.3255, 0.2291, 0.5123], ["O", "2i", 0.4282, 0.9436, 0.6982], ["O", "2i", 0.4933, 0.6734, 0.7718]], "relaxed_in": "r²SCAN+U (U = 1.7 eV on Mn)", "starting_structure": "a calculated one from the Materials Cloud three-dimensional crystals database, as copied in the data set Massive Atomic Diversity", "slab": {"atoms": 160, "thickness_A": 12.2, "surface_cell": {"a": 7.71, "b": 20.58, "gamma": 89.8}}}, "ground_state": {"method": "r²SCAN+U", "program": "dft", "energy_above_hull_meV_per_atom": 0, "magnetic_order": "ferromagnetic", "kind_of_order_is_decided_in_this_method": false}, "notes_on_the_results": {"notes": ["The slab, or the cell that it's set against, may not have kept the crystal's state of spins and orbitals. So its figures are unreliable, and none is given as a value.", "The remaining notes are on the crystal's structure and ground state.", "The crystal's relaxation began in space group R-3 with 32 atoms in the primitive cell, and didn't keep that symmetry.", "The magnetic order is undecided, since the lowest states are too close to rank with confidence. The spins lie 7.6 Å or more apart and hardly couple, so they would be paramagnetic at all but the lowest temperatures.", "The gap depends on the order: in r²SCAN+U and on the same k-points, another state, with opposed spins and no net moment, has a gap that is 0.07 eV wider."], "on_the_method": {"known_error": "None applies, since it gives no value."}}, "run_times": {"this_property": ["The learned potential PET-OMat, first guess at the structure, which DFT may not use (32 atoms): 14 s on 4 vCPUs (AMD EPYC).", "The learned potential PET-OMat, screening and relaxations of candidate slabs, 6 runs: from 8 s (at most 96 atoms) to 10 min (at most 96 atoms, 13 faces) on 16 vCPUs, summing to 33 min.", "r²SCAN+U relaxation in a fixed cell, 9 runs (spin-polarised): from 49 s (32 atoms, 30 k-points, 7 steps) to 15 min (256 atoms, 3 k-points, cell with vacuum, 7 steps) on 16 vCPUs, summing to 55 min.", "r²SCAN+U single point, 12 runs (spin-polarised): from 14 s (32 atoms, 30 k-points) to 8.8 min (160 atoms, 8 k-points, cell with vacuum) on 16 vCPUs (AMD EPYC), summing to 44 min.", "r²SCAN+U single point with band energies, 3 runs (spin-polarised): from 13 s (32 atoms, 3×3×3 k-mesh, bands at 1 k-point) to 20 min (256 atoms, 3 k-points, bands at 11 k-points, cell with vacuum) on 16 vCPUs (AMD EPYC), summing to 36 min.", "HSE06 single point with band energies (32 atoms, 3×3×3 k-mesh, bands at 1 k-point, spin-polarised): 71 s on 16 vCPUs (AMD EPYC).", "HSE06 single point (128 atoms, 2 k-points, spin-polarised, cell with vacuum): 75 min on 32 vCPUs (Intel Xeon).", "Together these used 85 vCPU-hours.", "These runs were for 4 cuts of its faces together."]}}